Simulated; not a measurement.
{"title": "Later ligand exchange, on amorphous SiO₂ with 4.1 OH per nm²: first AlMe₂(OiPr) monomer binds at O–H and loses Me as CH₄; and in this step the grafted group loses Me as CH₄ to another O–H", "sort": "later ligand exchange", "process": "Steps of this sort occur in a precursor's half-cycle of atomic layer deposition. These molecules and this surface are one of many combinations that were calculated for comparison, and need not be a working process.", "equation": "O–H* + O–AlMe(OiPr)* → (O)₂Al(OiPr)* + CH₄", "notation": "A star marks what is bound to the surface. The atoms before a grafted atom count the surface's hydrogens that its ligands have taken, and it may be bonded to more. Me is methyl and OiPr is isopropoxo.", "surface": "amorphous SiO₂ with 4.1 OH per nm², carrying the product of O–H* + AlMe₂(OiPr) → O–AlMe(OiPr)* + CH₄. Its Al atom is bonded to one O and one OH of the face's own", "molecules": ["AlMe₂(OiPr), isopropoxodimethylaluminium (DMAI)", "CH₄, methane"], "series": [{"series": "on several surfaces: first AlMe₂(OiPr) monomer binds at X–H and loses Me as CH₄; and in this step the grafted group loses Me as CH₄ to another X–H", "what_changes": "the surface", "here": "amorphous SiO₂ with 4.1 OH per nm²"}, {"series": "on amorphous SiO₂ with 4.1 OH per nm²: first a precursor of Al binds at O–H and loses Me as CH₄; and in this step the grafted group loses Me as CH₄ to another O–H", "what_changes": "the rest of the precursor", "here": "AlMe₂(OiPr) monomer"}, {"series": "on amorphous SiO₂ with 4.1 OH per nm²: AlMe₂(OiPr) monomer loses one Me after another, the first as it arrives from the gas", "what_changes": "the number of ligands already lost", "here": 1}], "method": {"slab": "The slab was cut from a glass that the learned potential PET-MAD-S 1.6 quenched from the melt, and that r²SCAN+rVV10 relaxed to zero stress. Its lower part is held, and the cut bonds there are capped with H or OH. That potential chose which silanols to condense, and annealed the top, and r²SCAN+rVV10 then chose among several forms. This is one patch of 1.5 nm² of one glass, whose sites differ from each other and from other patches'. It has strained small rings, and hollows about 5 Å deep. The first exchange was kept to silanols with another Si's within 3.2 Å, so that a second is in reach. For this record DFT relaxed all but the 34 held atoms of the slab's 116 (AlSi₂₉C₄H₂₁O₆₁), in a periodic cell of 12.05 by 12.04 Å at 91° (1.45 nm²) that is 27.5 Å high.", "dft": "Plane-wave PAW DFT in our DFT code, with a cutoff of 540 eV (around which the plane waves fade out), the Γ point alone, Gaussian smearing of 0.01 eV and a dipole correction. Each gas is one molecule in a box, at the same cutoff. Structures were converged on r²SCAN+rVV10's own forces, to 0.03 eV/Å unless a doubt says otherwise, by our optimiser, in which a learned potential only chooses the next point. Each energy is then a single point with a search for lower electronic states, magnetic ones included. The values in HSE06-D3(BJ), rev-vdW-DF2, RPBE and ωB97M-V are such single points on r²SCAN+rVV10's structures, and not those methods' own minima or saddles. RPBE has no dispersion term, so can put a state that dispersion binds, as it does a large adsorbed molecule, far too high.", "search": "Paths were searched with the potential PET-MAD (PET-MAD-S 1.6, learned from r²SCAN without spin), with D3(BJ) added. From 5 choices of reacting atoms it relaxed 212 poses with the bonds half made, tried to climb from 34 of them to saddles, and drove the bonds from 20 other starts, and found 53 paths, repeats included. The choices were of these sorts: at an OH bonded to one Al and one Si, with that group's own hydrogen; at an OH bonded to one Si, with that group's own hydrogen; at an OH bonded to one Al and one Si, with the proton of a neighbour, an OH bonded to one Si. A second learned potential made 184 further searches for saddles. The path that is given began as the second potential's proposal. 9 of the lowest paths were then tried in DFT. The record gives one that runs downhill from the gas if there is one, and otherwise the lowest, preferring those without side reactions. Each saddle has a negative curvature in DFT, and was followed down on both sides. A lower path, or another reaction altogether, may exist.", "clusters": "A value “on a cluster” is the slab's in ωB97M-V, plus the named method's less ωB97M-V's on CH9AlO4Si, which is cut from each structure around the reacting atoms, with H on its 4 cut bonds. A gas is its own cluster. Those runs are our DFT code's, all-electron and scalar-relativistic, with the functionals in x2c-TZVPPall with added diffuse functions, and with no counterpoise correction. CCSD(T) is on restricted Hartree–Fock orbitals, with a frozen core and frozen natural orbitals, in x2c-TZVPPall, and MP2 adds the step to x2c-QZVPPall with diffuse functions, without extrapolating. Whatever the cluster leaves out, such as most of a molecule's binding by dispersion, stays the hybrid's. As a test of the cut, the change from r²SCAN+rVV10 to ωB97M-V in the barrier differs by 0.05 eV between cluster and slab, or 5% of that value.", "zero_point_terms": "They are harmonic, from the vibrations of 12 atoms at and around the reacting bonds, with all the others held. Each is for r²SCAN+rVV10's own states, and needn't suit a method whose value is between others."}, "known_errors": ["This sort of step missed our check against measurements. Against 4 measured apparent activation energies, of silanes with silica's OH and of water with Al–CH₃, with zero-point terms added, r²SCAN+rVV10 was off by 0.27 eV on average (31% of their mean size), and too low in 2. On the same structures the error was 0.26 eV (30%) in HSE06-D3(BJ), 0.28 eV (33%) in rev-vdW-DF2, 0.48 eV (56%) in RPBE. Of 5 differences over 0.3 eV between those cases, r²SCAN+rVV10 had the right sign in 3, and was off by 0.45 eV (55%) on average. One reference was measured in supercritical CO₂, and one is our slope through two measured rates. No barrier of a metal precursor, or on a nitride, was checked. As a rough test of energies, one molecule's ligand exchanges in r²SCAN+rVV10 released this share of a whole cycle's measured heat, which includes the film's condensation: 72% for Al₂O₃.", "In 97 random steps of this kind, searched with one potential, a second search with twice the tries found a path more than 0.1 eV lower, or one with no barrier, in 16, where barriers averaged 0.9 eV. Three slower ones hadn't ended, and neither search can find a mechanism that wasn't among its routes.", "On our structures, mostly of non-metals, VASP's single points repeated 133 of r²SCAN+rVV10's barriers to 0.008 eV on average (1% of their mean size), and 159 reaction energies to 0.012 eV (1%). A finer k-mesh moved such values by under 0.01 eV on average (under 1%), and by 0.17 eV at most.", "Energies are electronic ones, extrapolated to no smearing, with no zero-point, thermal or entropy terms and no spin–orbit coupling. They hold for this slab and coverage, and the slab's size wasn't varied for this case."], "doubts": ["Some of these results are doubtful; see the notes after them."], "reacting_bonds": {"site_and_mechanism": "at an OH bonded to one Al and one Si, with the proton of a neighbour, an OH bonded to one Si", "bonds_to_form": ["H95–C102"], "bonds_to_break": ["O94–H95", "Al101–C102"], "pairs_that_the_search_drew_together": ["H98–O94"], "bonds_free_to_break_or_stay": ["O96–H98"]}, "outcome": "One saddle was found on the path. After that the atoms had to be dragged into the product's bonding, and fell out of it when they were let go, so the path's end is no minimum.", "values": [{"quantity": "barrier", "definition": "The energy of the saddle less that of the surface before the step. The path itself starts 0.48 eV above the latter, and no barrier between those two was calculated.", "eV": {"r²SCAN+rVV10": 0.87, "CCSD(T) on a cluster": 1.0, "HSE06-D3(BJ)": 0.97, "rev-vdW-DF2": 0.92, "RPBE": 1.08, "ωB97M-V": 0.98}, "agreement": "The slab's 4 methods with dispersion span 0.11 eV, or 13% of r²SCAN+rVV10's value.", "zero_point_term_to_add_eV": {"r²SCAN+rVV10": -0.07}}, {"quantity": "reaction energy", "definition": "The energy of the products apart less that of the surface before the step. It's negative where the step releases energy. The surface after was relaxed from this path's end, and may not be in its lowest form.", "eV": {"r²SCAN+rVV10": -0.02, "CCSD(T) on a cluster": -0.12, "HSE06-D3(BJ)": 0.02, "rev-vdW-DF2": -0.03, "RPBE": -0.34, "ωB97M-V": -0.06}, "agreement": "The slab's 4 methods with dispersion lie on both sides of zero, and span 0.08 eV.", "zero_point_term_to_add_eV": {"r²SCAN+rVV10": -0.05}}, {"quantity": "reaction energy to the lowest product found", "definition": "The same equation's energy, to the lowest product of a separate search over sites and conformers, which a learned potential proposed and DFT relaxed. No path to that product was calculated. This case's series take this value. Its route or site, before it relaxed: at an OH bonded to one Si, with that group's own hydrogen. In it O94 is bonded to Si72 and Al101; Al101 is bonded to O97, O109, O94, O96 and Si72.", "eV": {"r²SCAN+rVV10": -0.2, "HSE06-D3(BJ)": -0.12, "rev-vdW-DF2": -0.14, "RPBE": -0.32, "ωB97M-V": -0.21}, "agreement": "The slab's 4 methods with dispersion agree on the sign, and span 0.09 eV, or 45% of r²SCAN+rVV10's value. RPBE, without dispersion, has the same sign as r²SCAN+rVV10."}], "rate_constants": {"about": "log₁₀ of rates in s⁻¹ over one saddle at one site, by harmonic transition-state theory. Each takes its method's energies, and r²SCAN+rVV10's quantum vibrations of the atoms that the zero-point terms cover, with those under 50 cm⁻¹ raised to that. The spread is that of the methods with dispersion. It isn't the whole error, since tunnelling, other paths, anharmonic motion and the other atoms' entropy are left out. None is given where a barrier is too low for the theory, or from a molecule that the method binds by under 3kT. They haven't been checked against measurements, and aren't rates of growth or etching.", "tables": [{"of": "From the surface before the step over the saddle.", "rates": [{"celsius": 100, "log10_per_second": {"r²SCAN+rVV10": 1.4, "CCSD(T) on a cluster": -0.3, "HSE06-D3(BJ)": 0.1, "rev-vdW-DF2": 0.7, "RPBE": -1.4, "ωB97M-V": -0.1}, "spread_in_decades": 1.7}, {"celsius": 200, "log10_per_second": {"r²SCAN+rVV10": 3.7, "CCSD(T) on a cluster": 2.4, "HSE06-D3(BJ)": 2.7, "rev-vdW-DF2": 3.2, "RPBE": 1.5, "ωB97M-V": 2.5}, "spread_in_decades": 1.3}, {"celsius": 300, "log10_per_second": {"r²SCAN+rVV10": 5.2, "CCSD(T) on a cluster": 4.1, "HSE06-D3(BJ)": 4.4, "rev-vdW-DF2": 4.7, "RPBE": 3.4, "ωB97M-V": 4.2}, "spread_in_decades": 1.1}, {"celsius": 400, "log10_per_second": {"r²SCAN+rVV10": 6.3, "CCSD(T) on a cluster": 5.3, "HSE06-D3(BJ)": 5.6, "rev-vdW-DF2": 5.9, "RPBE": 4.7, "ωB97M-V": 5.4}, "spread_in_decades": 1.0}]}]}, "notes": ["Where two minima follow each other on the path, the saddle between them wasn't located. They can differ in conformation or in bonding."], "states": {"about": "All of these are r²SCAN+rVV10's, unless a key names another method. An atom's number is its place in the cell, and a bonded neighbour is any atom within about 1.3 times the sum of the covalent radii, which at a saddle can be a mere contact. Energies count from the surface before the step, with any arriving gas far away. An imaginary wavenumber is from DFT's curvature along a direction that the optimiser's model gave, so its size is a lower limit. Stiff vibrations are the harmonic ones above 1300 cm⁻¹, of the atoms around the reacting bonds alone. A slab's gap and edges are those of the whole thin slab at its k-points, surface states and underside included, so they aren't the material's own. Where a molecule has no bound empty level, its LUMO is a state of its box. The dipole is the whole cell's, and is positive where its positive end is on top.", "in_order": [{"state": "the surface before the step", "is": "a minimum", "energy_eV": 0.0, "lengths_Å": {"H95–C102": 4.71, "O94–H95": 0.97, "Al101–C102": 1.93, "H98–O94": 3.25, "O96–H98": 0.99}, "stiff_vibrations_per_cm": [1447, 1451, 3018, 3086, 3091, 3347, 3571], "bonded_neighbours_Å": {"O94": "H95 0.97, Si72 1.59", "H95": "O94 0.97", "O96": "H98 0.99, Si72 1.67, Al101 1.89", "H98": "O96 0.99", "Al101": "O97 1.73, O109 1.75, O96 1.89, C102 1.93", "C102": "H105 1.09, H103 1.09, H104 1.09, Al101 1.93"}, "bader_charges_e": {"O94": -1.49, "H95": 0.66, "O96": -1.54, "H98": 0.66, "Al101": 2.52, "C102": -0.75}, "gap_eV": {"r²SCAN+rVV10": 5.07, "HSE06-D3(BJ)": 6.04}, "band_edges_from_the_vacuum_eV": {"r²SCAN+rVV10": {"highest_filled": -6.88, "lowest_empty": -1.81}, "HSE06-D3(BJ)": {"highest_filled": -7.62, "lowest_empty": -1.59}}, "dipole_e_Å": -0.41}, {"state": "the path's start", "is": "a minimum", "energy_eV": 0.48, "lengths_Å": {"H95–C102": 4.0, "O94–H95": 0.97, "Al101–C102": 1.95, "H98–O94": 1.05, "O96–H98": 3.61}}, {"state": "the saddle", "is": "a saddle", "energy_eV": 0.87, "lengths_Å": {"H95–C102": 1.61, "O94–H95": 1.09, "Al101–C102": 2.04, "H98–O94": 0.97, "O96–H98": 3.47}, "angles_deg": {"O94–H95–C102": 174, "Al101–C102–H95": 79}, "imaginary_wavenumber_per_cm": 303, "stiff_vibrations_per_cm": [1404, 1449, 1511, 1889, 2973, 3039, 3098, 3709], "bonded_neighbours_Å": {"O94": "H98 0.97, H95 1.09, Si72 1.75", "H95": "O94 1.09", "O96": "Si72 1.56, Al101 1.75", "H98": "O94 0.97", "Al101": "O97 1.72, O109 1.75, O96 1.75, C102 2.04", "C102": "H103 1.09, H105 1.10, H104 1.10, Al101 2.04"}, "bader_charges_e": {"O94": -1.36, "H95": 0.59, "O96": -1.67, "H98": 0.66, "Al101": 2.55, "C102": -0.75}, "gap_eV": {"r²SCAN+rVV10": 5.57, "HSE06-D3(BJ)": 6.53}, "dipole_e_Å": 0.05}, {"state": "intermediate 1", "is": "a minimum", "energy_eV": -0.34, "lengths_Å": {"H95–C102": 1.09, "O94–H95": 2.88, "Al101–C102": 2.52, "H98–O94": 0.97, "O96–H98": 3.48}, "bonded_neighbours_Å": {"O94": "H98 0.97, Si72 1.61", "H95": "C102 1.09", "O96": "Si72 1.58, Al101 1.66", "H98": "O94 0.97", "Al101": "O96 1.66, O97 1.69, O109 1.70, C102 2.52", "C102": "H95 1.09, H105 1.09, H104 1.10, H103 1.10, Al101 2.52"}, "bader_charges_e": {"O94": -1.49, "H95": 0.09, "O96": -1.69, "H98": 0.65, "Al101": 2.58, "C102": -0.11}, "gap_eV": {"r²SCAN+rVV10": 5.97, "HSE06-D3(BJ)": 6.95}, "dipole_e_Å": 0.31}, {"state": "the path's end", "is": "no minimum, but the point to which the atoms were dragged", "energy_eV": -0.11, "lengths_Å": {"H95–C102": 1.09, "O94–H95": 4.4, "Al101–C102": 3.95, "H98–O94": 0.97, "O96–H98": 3.48}}, {"state": "the surface after the step", "is": "a minimum", "lengths_Å": {"H98–O94": 0.97, "O96–H98": 3.48}, "stiff_vibrations_per_cm": [3579], "bonded_neighbours_Å": {"O94": "H98 0.97, Si72 1.60", "O96": "Si72 1.59, Al101 1.65", "H98": "O94 0.97", "Al101": "O96 1.65, O109 1.68, O97 1.68"}, "bader_charges_e": {"O94": -1.5, "O96": -1.69, "H98": 0.66, "Al101": 2.57}, "gap_eV": {"r²SCAN+rVV10": 5.81, "HSE06-D3(BJ)": 6.81}, "band_edges_from_the_vacuum_eV": {"r²SCAN+rVV10": {"highest_filled": -7.29, "lowest_empty": -1.47}, "HSE06-D3(BJ)": {"highest_filled": -8.09, "lowest_empty": -1.28}}, "dipole_e_Å": 0.01}, {"state": "the leaving gas", "is": "a molecule of CH₄", "lengths_Å": {"H95–C102": 1.09}, "bonded_neighbours_Å": {"H95": "C102 1.09", "C102": "H104 1.09, H103 1.09, H95 1.09, H105 1.09"}, "bader_charges_e": {"H95": -0.01, "C102": 0.02}, "homo_lumo_gap_eV": {"r²SCAN+rVV10": 9.74, "HSE06-D3(BJ)": 10.18}}]}, "structures": {"about": "Positions in Å of the reacting groups and the atoms that hold them, with the vacuum along +z. The slab is periodic in its plane, so two bonded atoms may be printed a cell apart. The minima and saddles are r²SCAN+rVV10's.", "the path's start": "Si72 8.29 6.44 14.73; O94 7.24 7.77 15.23; H95 6.74 7.59 16.04; O96 7.97 5.36 15.79; O97 7.47 2.68 16.18; H98 7.22 8.80 15.00; Al101 8.14 4.06 17.00; C102 7.23 4.60 18.64; H103 7.67 5.51 19.08; H104 7.24 3.84 19.43; H105 6.18 4.82 18.45; O109 9.89 3.75 17.18", "the saddle": "Si72 8.60 5.93 14.50; O94 7.33 6.42 15.60; H95 7.48 5.87 16.53; O96 8.97 4.51 15.03; O97 7.43 2.62 16.22; H98 7.13 7.36 15.73; Al101 8.61 3.81 16.60; C102 7.84 5.15 17.93; H103 8.57 5.85 18.35; H104 7.80 4.31 18.64; H105 6.84 5.57 18.07; O109 10.19 3.28 17.13", "the surface after the step": "Si72 8.19 6.56 14.74; O94 7.12 7.62 15.29; O96 8.10 5.29 15.69; O97 7.67 2.59 16.21; H98 7.11 8.56 15.06; Al101 8.48 4.00 16.64; O109 9.63 4.19 17.86"}, "notes_on_the_results": {"doubts": ["The path's start lies 0.48 eV above the surface before the step. No path up to it was converged, so a higher saddle may lie there.", "The path starts where O96–H98 parted already. No path up to there was converged, so a higher saddle may come first."]}, "run_times": ["search for the lowest product with the learned potential PET-MAD and D3(BJ), 2 runs (116 to 121 atoms): 823 to 1,645 s each on 16 vCPUs (AMD EPYC).", "first guesses at the step's saddles with the learned potential PET-MAD and D3(BJ), 2 runs (116 to 121 atoms): 560 to 835 s each on 16 vCPUs (AMD EPYC).", "relaxations with a learned potential, and not DFT, 2 runs (111 to 116 atoms): 8 to 66 s each on one shared H100.", "checks of the proposed structures with the learned potential PET-MAD and D3(BJ), 3 runs (116 to 121 atoms): 45 to 214 s each on 8 vCPUs (AMD EPYC, Intel Xeon).", "r²SCAN+rVV10 relaxation in our DFT code, with the learned potential PET-MAD choosing the steps, 11 runs (101 to 116 atoms): 30 to 129 s each on 16 vCPUs (AMD EPYC).", "r²SCAN+rVV10 single point in our DFT code, with a search for lower electronic states, 17 runs (101 to 116 atoms): 40 to 325 s each on 16 vCPUs (AMD EPYC, Intel Xeon).", "r²SCAN+rVV10 relaxation of a molecule in our DFT code, with the learned potential PET-MAD choosing the steps, 3 runs (5 to 20 atoms): 17 to 46 s each on 8 vCPUs (AMD EPYC, Intel Xeon).", "r²SCAN+rVV10 single point of a molecule in our DFT code, with a search for lower electronic states, 3 runs (5 to 20 atoms): 20 to 35 s each on 8 vCPUs (AMD EPYC, Intel Xeon).", "search for the step's paths with the learned potential PET-MAD and D3(BJ) (116 atoms): 7,248 s on 16 vCPUs (AMD EPYC).", "searches for saddles and their ends with a learned potential, and not DFT, 3 runs (116 atoms): 15 to 107 s each on one shared H100.", "turning groups about their bonds, with no energies: 3 s on 4 vCPUs (AMD EPYC).", "r²SCAN+rVV10 search for saddles and their ends in our DFT code, with the learned potential PET-MAD choosing the steps (116 atoms): 3,635 s on 16 vCPUs (AMD EPYC).", "rev-vdW-DF2 single point in our DFT code, with a search for lower electronic states, 2 runs (111 to 116 atoms): 40 to 59 s each on 16 vCPUs (AMD EPYC).", "RPBE single point in our DFT code, with a search for lower electronic states, 2 runs (111 to 116 atoms): 35 to 42 s each on 16 vCPUs (AMD EPYC).", "HSE06-D3(BJ) single point in our DFT code, with a search for lower electronic states, 2 runs (111 to 116 atoms): 16 s each on one H200.", "ωB97M-V single point in our DFT code, with a search for lower electronic states, 2 runs (111 to 116 atoms): 26 to 27 s each on one H200.", "rev-vdW-DF2 single point of a molecule in our DFT code, with a search for lower electronic states (5 atoms): 15 s on 8 vCPUs (AMD EPYC).", "RPBE single point of a molecule in our DFT code, with a search for lower electronic states (5 atoms): 13 s on 8 vCPUs (AMD EPYC).", "HSE06-D3(BJ) single point of a molecule in our DFT code, with a search for lower electronic states (5 atoms): 39 s on 8 vCPUs (Intel Xeon).", "ωB97M-V single point of a molecule in our DFT code, with a search for lower electronic states (5 atoms): 52 s on 8 vCPUs (AMD EPYC).", "rev-vdW-DF2 single points on 3 structures in our DFT code, with a search for lower electronic states (116 atoms): 171 s on 16 vCPUs (AMD EPYC).", "RPBE single points on 3 structures in our DFT code, with a search for lower electronic states (116 atoms): 64 s on 16 vCPUs (AMD EPYC).", "HSE06-D3(BJ) single points on 3 structures in our DFT code, with a search for lower electronic states (116 atoms): 42 s on one H200.", "ωB97M-V single points on 3 structures in our DFT code, with a search for lower electronic states (116 atoms): 76 s on one H200.", "r²SCAN+rVV10 force constants by finite differences in our DFT code, 4 runs (111 to 116 atoms): 409 to 868 s each on 16 vCPUs (AMD EPYC).", "r²SCAN+rVV10 force constants by finite differences in our DFT code (5 atoms): 95 s on 8 vCPUs (AMD EPYC).", "single points of a molecule or a capped cluster in HSE06-D3(BJ), ωB97M-V, r²SCAN+rVV10, in a triple-zeta basis, in our DFT code, 5 runs (5 to 16 atoms): 4 to 9 s each on 8 vCPUs (AMD EPYC).", "CCSD(T) of a molecule or a capped cluster in a triple-zeta basis, with MP2 in a quadruple-zeta one, in our DFT code, 4 runs (11 to 16 atoms): 35 to 52 s each on 16 vCPUs (AMD EPYC).", "CCSD(T) of a molecule or a capped cluster in a triple-zeta basis, with MP2 in a quadruple-zeta one, in our DFT code (5 atoms): 4 s on 8 vCPUs (AMD EPYC)."]}